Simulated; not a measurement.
{"formula": "C", "space_group": "Fd-3m", "property": "point defect", "of": {"defect": "Na on C's site"}, "method": {"name": "HSE06 supercell at one k-point, with the atoms relaxed from where r²SCAN left them after a search in PBEsol, and corrected for its size, with r²SCAN's changes of energy in a larger supercell of 280 atoms", "program": "VASP 6.6.1, with our DFT code for the band gap and the permittivities, and pydefect 0.10.1 for the correction", "known_error": "This sort of defect wasn't checked systematically, but donors' levels deeper than 0.1 eV were 0.3 eV from measured ones on average, and anion vacancies' 0.5 eV; those tests had no larger supercell and no relaxation in the hybrid. This method failed a later check on impurities of many sorts, though it would have passed without the cases in Ge. It missed 11 of 52 measured levels, and we allowed at most a fifth. With each missed one put at a band edge, it was off by 17% of the gap on average, and a guess of mid-gap by 24%. That leaves out 54 more, which it hadn't settled or hadn't been run for. Of the 33 in hosts other than Ge it missed 2, and was off by 9%, against that guess's 24%."}, "notes": ["Each charge's spin was chosen at a k-point that splits degenerate levels, and in PBEsol unless another came close there, so a higher one may be the true one. Only the nearest neighbours are listed, so longer bonds may be left out.", "The remaining notes are on the crystal's structure and ground state.", "A real form can lie above another if it is made at high pressure or temperature. DFT can also misrank two forms, as r²SCAN puts rutile above anatase, and hcp Co above bcc.", "The gap in r²SCAN is typically 20 to 30% too narrow, by our tests."], "caution": "Some of these results are doubtful; see the notes after them.", "values": {"host_band_gap_eV": 5.3, "stable_charges": [1, 0, -1, -2, -3], "transition_levels": [{"charges": "+1/0", "above_valence_band_eV": 1.74, "below_conduction_band_eV": 3.56}, {"charges": "0/-1", "above_valence_band_eV": 3.38, "below_conduction_band_eV": 1.93}, {"charges": "-1/-2", "above_valence_band_eV": 4.14, "below_conduction_band_eV": 1.16}, {"charges": "-2/-3", "above_valence_band_eV": 4.84, "below_conduction_band_eV": 0.46}], "capture_of_a_carrier": {"charge_before": -1, "captures": "hole", "zero_phonon_line_eV": 3.38, "relaxation_energy_eV": 0.1, "mean_phonon_energy_meV": 102, "huang_rhys_factor": null, "classical_barrier_to_nonradiative_capture_eV": 27.69, "emission_peak_if_radiative_eV": 3.28, "emission_width_at_300_K_eV": 0.24}}, "structure": {"origin_choice": 2, "cell": {"a": 3.56}, "sites": [["C", "8a", 0.125, 0.125, 0.125]], "relaxed_in": "r²SCAN", "starting_structure": "a measured one from the Crystallography Open Database"}, "ground_state": {"method": "r²SCAN", "program": "our DFT code", "energy_above_hull_meV_per_atom": 113, "magnetic_order": "none"}, "notes_on_the_results": {"notes": ["Charges from +3 to −3 were calculated, in a supercell of 128 atoms whose images lie 10.1 Å apart. There, at one mean-value k-point, away from Γ, VASP relaxed 21 defect structures with PBEsol, and then, with r²SCAN, the best at each charge that the defect held. A relaxation stops, often at its first step in the second functional, once it is predicted to gain under 4 meV more in the first or 8 meV in the second, and that gain is counted. One that runs out of steps may have up to 50 meV left. The size correction (after Kumagai and Oba) uses a static permittivity of 5.8.", "VASP then relaxed the perfect cell and seven of the defect's structures in HSE06, on the same lattice. The perfect cell's atoms hardly moved. The valence-band top is the perfect cell's highest level, moved by r²SCAN's step from its k-point to the true top, and the gap of 5.3 eV is HSE06's by our DFT code.", "With r²SCAN, VASP also relaxed the states that are stable or nearly so in a larger supercell, of 280 atoms whose images lie 12.8 Å apart, and corrected them likewise. That changed their energies by +0.01 eV at +2, −0.36 eV at +1, −0.21 eV at 0, −0.07 eV at −1, −0.35 eV at −2 and −0.79 eV at −3. HSE06 wasn't run in that cell, and its energies at those charges are given the same changes. A still larger cell might move a level by up to as much again, either way.", "As the Fermi level rises through the gap, the defect's charge goes from +1 to 0, then −1, then −2, then −3. (+1/0) lies 1.74 eV above the valence-band top and 3.56 eV below the conduction-band bottom. (0/−1) lies 3.38 eV above the valence-band top and 1.93 eV below the conduction-band bottom. (−1/−2) lies 4.14 eV above the valence-band top and 1.16 eV below the conduction-band bottom. (−2/−3) lies 4.84 eV above the valence-band top and 0.46 eV below the conduction-band bottom.", "Counting from the valence-band top, the study from r²SCAN's energies, in the same gap, has (+2/+1) at 0.11 eV; (+1/0) at 1.61 eV; (0/−1) at 3.40 eV; (−1/−2) at 4.20 eV; (−2/−3) at 4.91 eV.", "At a charge of −3, it has 4 C at 1.89 Å, where C had 4 C at 1.54 Å. At a charge of −2, with one unpaired electron and 61% of the atoms' spin on two C, it has 4 C at 1.86 to 1.92 Å, where C had 4 C at 1.54 Å. At a charge of −1, with two unpaired electrons and 47% of the atoms' spin on two C, it has 4 C at 1.87 to 1.92 Å, where C had 4 C at 1.54 Å. At a charge of 0, with three unpaired electrons and 62% of the atoms' spin on four C, it has 4 C at 1.90 Å, where C had 4 C at 1.54 Å. At a charge of +1, with two unpaired electrons and 66% of the atoms' spin on four C, it has 4 C at 1.91 Å, where C had 4 C at 1.54 Å.", "The defect's own relaxation in HSE06 gained 0.03 eV at +3, 0.03 eV at +2, 0.06 eV at +1, 0.03 eV at 0, 0.03 eV at −1, 0.02 eV at −2 and 0.03 eV at −3.", "At a charge of −1 the defect can capture a hole from the valence-band top, which frees 3.38 eV. The atoms then move, by 0.9 amu^½ Å in mass-weighted distance, and give 0.10 eV to phonons, so the emission peaks at 3.28 eV. By the forces that set off that motion, the phonons' mean energy is 102 meV, and so the Huang–Rhys factor is 1.0. That makes the band 0.23 eV wide at half its height in the cold, and 0.24 eV at 300 K. The two states' parabolas cross 27.7 eV up, which is the classical barrier to capture without light. Any error in HSE06's gap passes into these energies. Stiff modes rule the phonons' mean energy, and far softer ones the atoms' motion, so that Huang–Rhys factor can't be trusted. In our one test, HSE06 put the emission of C in GaN 0.6 eV too low.", "HSE06 often makes so wide a gap too narrow, by a few tenths of an eV or, in the widest, by over 2 eV, so levels may lie further from one edge or both than is given, and one just inside the true gap may be missed.", "The functionals r²SCAN, HSE06 and DD-RSH-CAM agree that this defect can turn positive (a donor level) or negative (an acceptor level), but not on its charges: in r²SCAN it is stable at a charge of +2, +1, 0, −1, −2 and −3; in HSE06 and DD-RSH-CAM at +1, 0, −1, −2 and −3. A level counts here however deep it is, and needn't dope the crystal. Of the levels that can be compared, (+1/0) differs most: r²SCAN, HSE06 and DD-RSH-CAM put it 30%, 33% and 35% of the way up their gaps, and differ by 5% of the gap. These results aren't independent: each hybrid starts from r²SCAN's structures and spins and tries no other charge, and r²SCAN takes HSE06's band edges.", "Across a series of dopants on C's site in this crystal, r²SCAN, HSE06 and DD-RSH-CAM agree on the trend of the levels that all three give as values. Among 16 dopants, 226 pairs of those levels have the same charges and lie at least 5% of the gap apart in some functional, and all three put 226 of these pairs in the same order. That leaves out any level that one of them doesn't settle, on which they may agree less. On whether a dopant can turn positive, negative, both or neither anywhere in the gap, they agree for 14 of the 15 whose stable charges all three give.", "The remaining notes are on the crystal's structure and ground state.", "Another structure of this formula, a measured one (COD 1200018) in space group R-3m, whose strongest bonds, judged by their lengths, form layers, lies 113 meV per atom below the crystal."]}, "run_times": {"this_property": ["Our DFT code, r²SCAN single point (2 atoms, 9×9×9 k-mesh): 3 s on 4 vCPUs (AMD EPYC).", "Our DFT code, HSE06 single point with band energies (2 atoms, 432 k-points, bands at 2 k-points): 3 s on 16 vCPUs (Intel Xeon).", "Our DFT code, r²SCAN single point with band energies (2 atoms, 12×12×12 k-mesh, bands at 4 k-points): 2 s on 4 vCPUs (AMD EPYC).", "Our DFT code, r²SCAN DFPT Γ-point phonons, permittivity and Born charges with their ground state (2 atoms, 9×9×9 k-mesh, further k-points of its own for the field's response): 4 s on 4 vCPUs (AMD EPYC).", "pydefect, finite-size charge corrections, 36 runs: 1 to 4 s each on 4 vCPUs (AMD EPYC), summing to 87 s.", "Its runs, timed or not, include those on the perfect crystal, and the semilocal search for the defect's structures."]}}